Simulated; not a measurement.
{"formula": "K2NaCrO4", "space_group": "I-4", "property": "band gap and magnetic moments under pressure", "method": {"name": "r²SCAN+U (U = 1 eV on Cr), from cells of slightly less and more volume with the shape and atoms relaxed, at 0 K", "program": "dft", "known_error": "In our tests of r²SCAN on nine mostly stiff crystals without moments, the gap's dE/d ln V was on average 1.0 eV from the measured one and its dE/dP 7 meV per GPa, though a soft crystal's error per GPa can be many times that, and those tests say nothing of a magnet's slopes."}, "notes": ["The remaining notes are on the crystal's structure and ground state.", "r²SCAN+U can choose the wrong magnetic order, or give one to a crystal that really has none."], "caution": "Some of these results are doubtful; see the notes after them.", "structure": {"cell": {"a": 6.045, "c": 7.152}, "sites": [["K", "2a", 0, 0, 0], ["K", "2c", 0, 0.5, 0.25], ["Na", "2b", 0, 0, 0.5], ["Cr", "2d", 0, 0.5, 0.75], ["O", "8g", 0.1431, 0.3097, 0.6222]], "relaxed_in": "r²SCAN+U (U = 1 eV on Cr)", "starting_structure": "a calculated one from the Alexandria database"}, "values": {"gap_slope_with_pressure_meV_per_GPa": 4.2, "gap_slope_with_log_volume_eV": -0.16, "least_direct_gap_slope_with_log_volume_eV": -0.55, "log_moment_slope_with_log_volume": 0.12, "hydrostatic_bulk_modulus_GPa": 38.7}, "ground_state": {"method": "r²SCAN+U", "program": "dft", "energy_above_hull_meV_per_atom": 25, "band_gap_eV": 0.69, "magnetic_order": "antiferromagnetic", "kind_of_order_is_decided_in_this_method": false}, "notes_on_the_results": {"notes": ["With 2% less and more volume (steps of 0.02 in ln V), and the shape and atoms relaxed, in the same magnetic order, the pressure changes by +0.82 and −0.73 GPa, which is a bulk modulus of 38.7 GPa. Each 1% of volume changes a by 0.14% and c by 0.73%.", "The r²SCAN+U gap changes by +3 meV when squeezed and by −3 meV when stretched, so dE/d ln V is −0.16 eV and dE/dP is 4.2 meV per GPa.", "The least direct gap changes by +12 meV when squeezed and by −11 meV when stretched, so its dE/d ln V is −0.55 eV and its dE/dP is 14.3 meV per GPa.", "The integral of the spin density's size, which is 0.15 μB per atom, changes by −0.24% when squeezed and by +0.23% when stretched, so d ln m/d ln V is 0.12.", "A slope of under 1 eV in the volume is within the method's error, so even its sign is unsure.", "The remaining notes are on the crystal's structure and ground state.", "The magnetic order is undecided, since the lowest states are too close to rank with confidence.", "The gap depends on the order: in r²SCAN+U and on the same k-points, another state, with a net moment of 1.0 μB per formula unit, has a gap that is 0.16 eV narrower.", "In our tests on oxides of tetravalent or pentavalent Cr, so narrow a gap in r²SCAN with a U was typically a quarter of HSE06's. So it may be several times too narrow, though the only one that we could set against measurement was too wide."]}, "run_times": {"this_property": ["r²SCAN+U relaxation in a fixed cell, 9 runs (16 atoms, 147 k-points, spin-polarised): from 25 s (1 step) to 1.9 min (4 steps) on 16 vCPUs (Intel Xeon), summing to 7.5 min.", "r²SCAN+U single point with band energies, 3 runs (16 atoms, 147 k-points, spin-polarised): from 25 s (bands at 26 k-points) to 39 s (bands at 58 k-points) on 16 vCPUs (Intel Xeon), summing to 97 s.", "Together these used 2.4 vCPU-hours."]}}